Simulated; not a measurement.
{"formula": "Sr5V3O12F", "space_group": "P6_3/m", "property": "point defect", "of": {"defect": "F vacancy"}, "method": {"name": "HSE06 supercell at one k-point, with the atoms held where r²SCAN left them after a search in PBEsol, and corrected for its size", "program": "VASP 6.6.1, with our DFT code for the band gap and the permittivities, and pydefect 0.10.1 for the correction", "known_error": "Seven anion vacancies' levels were 0.5 eV from measured ones on average."}, "notes": ["Charges from +1 to −1 were calculated, in a supercell of 84 atoms whose images lie 10.0 Å apart. There, at one mean-value k-point, away from Γ, VASP relaxed six defect structures with PBEsol, and then, with r²SCAN, the best at each charge that the defect held. A relaxation stops, often at its first step in the second functional, once it is predicted to gain under 4 meV more in the first or 8 meV in the second, and that gain is counted. One that runs out of steps may have up to 50 meV left. The size correction (after Kumagai and Oba) uses a static permittivity of 8.3 to 10.6 by axis.", "In such a compound of V, HSE06's gap may be too wide as well as too narrow, and the levels' depths err with it.", "The remaining notes are on the crystal's structure and ground state.", "In our tests on thirteen oxides of pentavalent V, the gap in r²SCAN was from 13% narrower than the measured one to 30% wider, and more often wider."], "caution": "Some of these results are doubtful; see the notes after them.", "values": {"host_band_gap_eV": 5.66, "stable_charges": [1, 0], "transition_levels": [{"charges": "+1/0", "above_valence_band_eV": 4.82, "below_conduction_band_eV": 0.85}]}, "structure": {"cell": {"a": 10.008, "c": 7.43}, "sites": [["Sr", "4f", "1/3", "2/3", 0.0011], ["Sr", "6h", 0.0097, 0.2494, 0.25], ["V", "6h", 0.3991, 0.3678, 0.25], ["O", "6h", 0.1656, 0.6825, 0.25], ["O", "6h", 0.5297, 0.1268, 0.25], ["O", "12i", 0.0918, 0.3411, 0.5675], ["F", "2a", 0, 0, 0.25]], "relaxed_in": "r²SCAN", "starting_structure": "a calculated one from the Materials Project"}, "ground_state": {"method": "r²SCAN", "program": "our DFT code", "energy_above_hull_meV_per_atom": 0, "magnetic_order": "none"}, "notes_on_the_results": {"notes": ["VASP then ran HSE06 on two of the defect's structures and on the perfect cell, with the atoms held. Those are the states that were stable in r²SCAN or might become so, and the hybrid hasn't tested any other charge. The valence-band top is the perfect cell's highest level, moved by r²SCAN's step from its k-point to the true top, and the gap of 5.7 eV is HSE06's by our DFT code.", "As the Fermi level rises through the gap, the defect's charge goes from +1 to 0. (+1/0) lies 4.82 eV above the valence-band top and 0.85 eV below the conduction-band bottom. No negative state was found to be stable in the gap.", "Counting from the valence-band top, the study from r²SCAN's energies, in the same gap, has (+1/0) at 4.69 eV.", "At a charge of +1, its 3 nearest Sr (at first 2.45 Å away) move about 0.25 Å outwards. At a charge of 0, with one unpaired electron and 93% of the atoms' spin on one V, its 3 nearest Sr (at first 2.45 Å away) move about 0.25 Å outwards.", "At a charge of 0, HSE06 leaves a force of 2.7 eV/Å, net of any in the perfect cell, on an atom, so that state might gain up to some tenths of an eV by relaxing."]}, "run_times": {"this_property": ["Our DFT code, r²SCAN single point (42 atoms, 3×3×3 k-mesh): 19 s on 4 vCPUs (AMD EPYC).", "Our DFT code, HSE06 single point with band energies (42 atoms, 12 k-points, bands at 6 k-points): 4.7 min on 16 vCPUs (AMD EPYC).", "Our DFT code, r²SCAN single point with band energies (42 atoms, 36 k-points, bands at 4 k-points): 13 s on 16 vCPUs (AMD EPYC).", "Our DFT code, r²SCAN DFPT Γ-point phonons, permittivity and Born charges with their ground state (42 atoms, 3×3×3 k-mesh, further k-points of its own for the field's response): 3.0 min on 16 vCPUs (AMD EPYC).", "pydefect, finite-size charge corrections, 7 runs: 2 to 3 s each on 4 vCPUs (AMD EPYC), summing to 17 s.", "Its runs, timed or not, include those on the perfect crystal, and the semilocal search for the defect's structures."]}}